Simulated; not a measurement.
{"formula": "Sn2MoO6", "space_group": "P4_2/mnm", "property": "dielectric response", "method": {"name": "r²SCAN+U (U = 2.7 eV on Mo) finite displacements for the vibrations and the Born charges, by forces and Berry phases, and HSE06 perturbation theory for the electronic permittivity, at 0 K, in its magnetic order and averaged over that order's domains", "program": "dft", "known_error": "In our tests of this method on magnetic insulators in which HSE06 gave a value, most of them with a U, the electronic permittivity was typically 5% from the measured one (12 crystals, whose mean errors reached 10%), and the static one typically 7% (15, many measured at room temperature, whose mean errors reached 21%), but no tested crystal had a moment on a 4d or 5d metal."}, "notes": ["The indices and the reflectance, at normal incidence, hold well below the gap and above the vibrations, and the polarisability is by Clausius and Mossotti's relation. A single permittivity is a mean over directions, and the single index and the reflectance follow from the mean electronic permittivity. The principal indices are listed lowest first, and the birefringence is their spread.", "Tensors have x along a and y in the plane of a and b, and a Born tensor is that of the atom at its site's listed position, with a row for each direction of the field. An element's sites are numbered in the structure's order.", "The listed frequencies are harmonic, at Γ and transverse, with each degenerate set given once, and a negative one is imaginary. Stability away from Γ wasn't calculated.", "The values leave out spin–orbit coupling.", "The remaining notes are on the crystal's structure and ground state.", "The gap in r²SCAN+U may be too narrow, but a U on Mo or W can also open a gap in a crystal that is really a metal.", "r²SCAN+U can choose the wrong magnetic order, or give one to a crystal that really has none."], "caution": "Some of these results are doubtful; see the notes after them.", "structure": {"cell": {"a": 4.725, "c": 9.626}, "sites": [["Sn", "4e", 0, 0, 0.3329], ["Mo", "2a", 0, 0, 0], ["O", "4f", 0.3011, 0.3011, 0], ["O", "8j", 0.3061, 0.3061, 0.3344]], "relaxed_in": "r²SCAN+U (U = 2.7 eV on Mo)", "starting_structure": "a calculated one from the Alexandria database"}, "values": {"static_permittivity": null, "electronic_permittivity": 4.68, "ionic_permittivity": null, "refractive_index": 2.16, "principal_refractive_indices": [2.119, 2.119, 2.253], "birefringence": 0.134, "reflectance_below_the_gap": 0.135, "electronic_polarisability_Å3_per_formula_unit": 14.1, "static_permittivity_tensor": null, "electronic_permittivity_tensor": [[4.49, 0, 0], [0, 4.49, 0], [0, 0, 5.07]], "born_charges_e": [{"site": "Sn", "mean": 4.48, "tensor": [[4.39, 0.34, 0], [0.34, 4.39, 0], [0, 0, 4.65]]}, {"site": "Mo", "mean": 5.04, "tensor": [[4.87, 1.09, 0], [1.09, 4.87, 0], [0, 0, 5.37]]}, {"site": "O1", "mean": -2.44, "tensor": [[-2.71, -1.35, 0], [-1.35, -2.71, 0], [0, 0, -1.92]]}, {"site": "O2", "mean": -2.27, "tensor": [[-2.06, -0.74, -0.36], [-0.74, -2.06, -0.36], [-0.4, -0.4, -2.71]]}], "infrared_active_frequencies_cm-1": [131, 226, 264, 284, 301, 302, 441, 477, 486, 544, 619, 712], "permittivity_that_each_adds": null, "other_optical_frequencies_cm-1": [-230, 129, 141, 162, 213, 230, 231, 240, 258, 268, 282, 340, 342, 380, 494, 521, 563, 580, 616, 617, 626, 665, 669, 731, 764], "highest_polar_longitudinal_frequency_cm-1": 761}, "ground_state": {"method": "r²SCAN+U", "program": "dft", "energy_above_hull_meV_per_atom": 17, "magnetic_order": "antiferromagnetic"}, "notes_on_the_results": {"notes": ["Perturbation theory here doesn't take r²SCAN with spin, so the electronic permittivity is HSE06's, on the same structure. The field's k-mesh was a little too coarse. So HSE06's response is corrected by half of the change that PBEsol+U shows from that mesh to a converged one, since HSE06's electronic permittivity changed by about that share in our tests. Uncorrected, the mean electronic permittivity is 4.64.", "The static permittivity is too unsure to count as a result. A vibration at Γ is imaginary, at 230i cm⁻¹, so in r²SCAN+U the crystal would distort, unless zero-point motion or heat holds it. The ions' response holds only at a minimum. Moving the atoms along the vibration at 230i cm⁻¹ would lower the space group to P2_1/c or C2/m, or further, depending on how its components are combined. As calculated, the static permittivity would be 14.8 in the plane of a and b and 12.3 along c, with a mean of 14.0.", "The lowest optical vibration's kinetic energy is 86% O and 14% Sn, and the highest one's 100% O.", "By site, the lowest vibration's kinetic energy is 84% O2 and 14% Sn.", "The structure's symmetry forbids piezoelectricity.", "A comparison in PBEsol, with a U of 4.38 eV on Mo, on the crystal relaxed again, gave no result. One of its runs stopped before its end. That relaxation, and any run in PBEsol with phonons or Berry phases, count in this record's times, but not in its values."]}, "run_times": {"this_property": ["r²SCAN+U finite-difference Γ-point phonons with their ground state (36 atoms, 32 k-points, spin-polarised): 48 min on 16 vCPUs (AMD EPYC).", "r²SCAN+U single point with Berry-phase polarisation, 31 runs (36 atoms, 54 k-points, spin-polarised): 1.8 to 11 min each on 16 vCPUs, summing to 2.3 h.", "HSE06 single point (36 atoms, 12 k-points, spin-polarised): 4.8 min on 16 vCPUs (AMD EPYC).", "HSE06 DFPT permittivity and Born charges with their ground state (36 atoms, 12 k-points, spin-polarised): 29 min on 32 vCPUs (AMD EPYC).", "PBEsol+U single point, 2 runs (36 atoms, 24 k-points, spin-polarised): 34 to 53 s each on 4 vCPUs.", "PBEsol+U single point, 2 runs (36 atoms, 90 k-points, spin-polarised): 30 to 39 s each on 16 vCPUs.", "PBEsol+U search for the lowest filling of the orbitals (36 atoms, 12 k-points, spin-polarised, light settings): 2.1 min on 4 vCPUs (AMD EPYC).", "PBEsol+U single point with band energies, 4 runs (36 atoms, 90 k-points, spin-polarised): from 41 s (bands at 15 k-points) to 2.5 min (bands at 59 k-points) on 16 vCPUs (AMD EPYC), summing to 5.5 min.", "PBEsol+U DFPT permittivity and Born charges with their ground state (36 atoms, 12 k-points, spin-polarised): 2.6 min on 16 vCPUs (AMD EPYC).", "PBEsol+U DFPT permittivity and Born charges with their ground state (36 atoms, 32 k-points, 160-point k-mesh for the field's response in a reduced basis, spin-polarised): 11 min on 32 vCPUs (AMD EPYC).", "PBEsol+U relaxation (36 atoms, 24 k-points, spin-polarised, 5 steps): 79 s on 16 vCPUs (AMD EPYC).", "PBEsol+U DFPT Γ-point phonons, permittivity and Born charges with their ground state, unfinished (36 atoms, 60 k-points, spin-polarised): 88 min on 16 vCPUs (AMD EPYC).", "Together these used 99 vCPU-hours."]}}